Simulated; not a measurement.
{"formula": "RuSi", "space_group": "Pm-3m", "property": "a calculation that gave no result", "of": {"calculation": "a search for hops corrected by DFT", "settings": {"ion": "Ru", "by": "interstitial", "directions": 1}}, "method": {"name": "a search for hops corrected by DFT, for the crystal as relaxed in r²SCAN", "program": "UPET 0.3.1, and the DFT code"}, "notes": ["The remaining notes are on the crystal's structure and ground state.", "A real form can lie above another if it is made at high pressure or temperature. DFT can also misrank two forms, as r²SCAN puts rutile above anatase, and hcp Co above bcc."], "structure": {"cell": {"a": 2.913}, "sites": [["Ru", "1a", 0, 0, 0], ["Si", "1b", 0.5, 0.5, 0.5]], "relaxed_in": "r²SCAN", "starting_structure": "a calculated one from the Materials Project"}, "ground_state": {"method": "r²SCAN", "program": "dft", "energy_above_hull_meV_per_atom": 10, "magnetic_order": "none"}, "notes_on_the_results": {"notes": ["No barrier is given for interstitial Ru, since DFT didn't settle the saddle in 10 steps from the learned potential's structure. The search ran in the learned potential PET-OMat, in a supercell of 54 atoms that repeats every 8.7 Å, with the crystal's lattice held. The interstitial is neutral, since the crystal is a metal. As the potential relaxes it in this supercell, without DFT, the interstitial is a pair of Ru atoms 2.19 Å apart that share one Ru site. Energies are counted from the interstitial's lowest form, and the potential's values, in the same supercell, are in brackets. Those values, all of the potential's other figures below and the lengths of the hops come from structures that the potential relaxed and DFT didn't. The hops calculated in r²SCAN are one in which 3 atoms move together, by 1.37, 1.09 and 1.09 Å, with its saddle at 0.86 eV (0.93); one in which 3 atoms move together, by 1.75, 1.09 and 1.09 Å, at 1.22 eV (0.96). DFT's steps broke off before they had settled the saddle at 1.22 eV, so that energy is only the last step's, and is no result. The potential's own energies, on structures that it relaxed and DFT didn't, give 0.93 eV in this supercell. Taken as they stand, DFT's give a path in the bc plane at 0.86 eV. That figure comes from a run that broke down, so it is no result. Within one search, any second potential only recalculates the energies, with no atom moved, and its figures aren't given here.", "The remaining notes are on the crystal's structure and ground state.", "The crystal lies 10 meV per atom above another structure of this formula, one from the Materials Project in space group P2_13."]}, "run_times": {"this_calculation": ["The learned potential PET-MAD, relaxations and nudged elastic bands for an interstitial's hops, then single points of the smaller cell in PET-OMat (55 atoms, at least 6 paths, minima and saddles relaxed again with 217 atoms): 11 min on 16 vCPUs (AMD EPYC).", "The learned potential PET-OMat, relaxations and nudged elastic bands for an interstitial's hops, then single points of the smaller cell in PET-MAD (55 atoms, at least 4 paths, minima and saddles relaxed again with 217 atoms): 20 min on 16 vCPUs (AMD EPYC).", "The learned potential PET-OMat, finite-difference Hessian to precondition DFT's steps, 3 runs (55 atoms): 36 to 53 s each on 4 vCPUs (AMD EPYC), summing to 2.3 min.", "r²SCAN single point, 19 runs (55 atoms, 5×5×5 k-mesh): 29 s to 2.8 min each on 16 vCPUs (AMD EPYC), summing to 37 min.", "Together these used 18 vCPU-hours."]}}